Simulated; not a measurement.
{"formula": "SnP2", "space_group": "Cmmm", "property": "relaxed structure and formation energy", "method": {"name": "r²SCAN", "program": "dft", "known_error": "On compounds other than oxides and halides in our tests, it missed measured formation enthalpies by 0.06 eV per atom and volumes by 1.6% on average. Its competing phases and elements may have used any of our builds. Put on one zero, their energies agreed within 0.13 meV per atom in nine of ten, but about one magnetic run in fifty ended in another state."}, "notes": ["A learned potential took the relaxation's first steps, and DFT finished it. No distortion of lower symmetry was looked for, except any that an order of spins or orbitals brings, so the crystal may be unstable against one.", "The values with spin–orbit coupling rest on a further run, with no atom moved. All the others leave it out.", "The hull is built from a list of measured and predicted phases of these elements, in the same method. Most of those were relaxed by a learned potential and then loosely by DFT, which in a few left the potential's cell as it was.", "The states at the Fermi level are averaged over about 0.1 eV.", "The formation energy is relative to grey Sn and black P (measured enthalpies usually start from red P or else from white P, which lies higher).", "r²SCAN puts grey tin, the reference for Sn, about 0.1 eV per atom too far below white tin, the metal (against the real difference in Mehl et al., arXiv:2010.07168). So a metal's formation energy can be about 0.1 eV too high for each Sn atom, as our fit to measured intermetallics also finds, with a wide scatter. That changes its energy above the hull only where elemental Sn is a competing phase."], "values": {"formation_energy_eV_per_atom": 0.042, "energy_above_hull_meV_per_atom": 80, "cohesive_energy_eV_per_atom": 3.3, "band_gap_eV": 0.0, "states_at_fermi_level_per_eV_per_atom": 0.35, "unenhanced_sommerfeld_coefficient_mJ_per_K2_per_mol_of_atoms": 0.82, "density_g_per_cm3": 4.24, "volume_Å3_per_atom": 23.59, "magnetic_order": "none", "formation_energy_with_spin_orbit_eV_per_atom": 0.046, "band_gap_with_spin_orbit_eV": 0.0, "states_at_fermi_level_with_spin_orbit_per_eV_per_atom": 0.35, "dimensions_of_bonding": 3, "is_polar": false, "nearest_neighbours_Å": {"P–P": 2.15, "Sn–P": 2.84}, "neighbours": {"Sn": "4 P at 2.84 Å and 2 Sn at 3.21 Å", "P": "2 P at 2.15 Å (96° apart) and 2 Sn at 2.84 Å"}, "lowest_mixture_of_other_formulas": [{"formula": "SnP", "space_group": "P-3", "share_of_atoms": 0.667, "formation_energy_eV_per_atom": -0.053, "structure_is_from": "our own calculations"}, {"formula": "P", "share_of_atoms": 0.333}], "energy_above_that_mixture_meV_per_atom": 78}, "structure": {"cell": {"a": 3.21, "b": 9.979, "c": 4.42}, "sites": [["Sn", "2a", 0, 0, 0], ["P", "4j", 0, 0.1781, 0.5]], "relaxed_in": "r²SCAN", "before_relaxation": {"source": "a calculated one from the Alexandria database", "space_group": "Cmmm", "cell": {"a": 3.217, "b": 9.91, "c": 4.535}, "sites": [["Sn", "2a", 0, 0, 0], ["P", "4j", 0, 0.1765, 0.5]]}}, "notes_on_the_results": {"notes": ["Through its 4 P, Sn shares edges with 2 Sn.", "The crystal lies 80 meV per atom above another structure of this formula, one built by analogy with a form of SiP₂, in space group Pa-3. That structure has a formation energy of −0.038 eV per atom and 21.1 Å³ per atom, and is listed with 12 atoms in its primitive cell. On its own mesh of k-points, that structure's gap is zero in r²SCAN.", "No moments survive from a start with parallel spins."]}, "run_times": {"relaxation_and_ground_state": ["The learned potential PET-MAD, first guess at the structure, which DFT may not use (3 atoms): 11 s on 4 vCPUs (AMD EPYC).", "r²SCAN single point, 3 runs (3 atoms): from 6 s (144 k-points, spin-polarised) to 13 s (480 k-points, spin-polarised, light settings) on 4 vCPUs (Intel Xeon), summing to 27 s.", "r²SCAN relaxation (3 atoms, 540 k-points, 7 steps): 17 s on 4 vCPUs (Intel Xeon).", "r²SCAN relaxation (3 atoms, 3,000 k-points, 6 steps): 7 s on 16 vCPUs (AMD EPYC).", "r²SCAN single point with band energies (3 atoms, 576 k-points, bands at 490 k-points): 21 s on 4 vCPUs (Intel Xeon).", "r²SCAN single point with density of states (3 atoms, 1,944 k-points): 26 s on 4 vCPUs (Intel Xeon).", "r²SCAN+SOC single point with density of states (3 atoms, 1,944 k-points): 12 s on 16 vCPUs (AMD EPYC).", "Together these used 12 vCPU-minutes."]}}